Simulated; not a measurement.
{"formula": "Rh4In3Sn", "space_group": "I4/mmm", "property": "optical response and colour of a metal", "method": {"name": "r²SCAN", "program": "dft", "known_error": "In our tests on 21 metals, its reflectance near 633 nm missed the measured one by 4 percentage points in the median, but by 19 to 28 in copper, TiN and AuAl₂, and in an earlier test by 38 in VN."}, "notes": ["The spectrum is that of independent particles, without local fields or spin–orbit coupling. The free electrons' damping isn't calculated, but taken as 0.1 eV. The transitions between bands are smeared by 0.1 eV, and their lifetimes, which would smooth peaks and dips, are left out.", "A reflectance is a flat surface's at normal incidence, and the colour is that of its mirror reflection in daylight. They and ε are means over polarisations. The film is free-standing and has that mean ε, and the sunlight is AM1.5G. The sphere is far smaller than the wavelength, and a value for a range is a mean over photon energy.", "The lowest plasmon is taken as the first energy at which ε₁ rises through zero with an ε₂ under 2, or under 5 if that zero is sharp. The strongest peak of energy loss can lie far higher. Over 8 eV ε₁ often grazes zero, so the plasmon can be many eV wide, and another zero could have counted. Its energy hasn't been tested against measurement."], "values": {"unscreened_plasma_energy_of_free_electrons_eV": 5.59, "least_unscreened_plasma_energy_over_polarisations_eV": 4.76, "polarisation_of_plasmon_and_onset": "along c", "lowest_plasmon_eV": 15.98, "interband_onset_eV": null, "reflectance_percent": {"450 nm": 44, "550 nm": 47, "633 nm": 45, "650 nm": 46}, "permittivity_at_633_nm": {"ε1": 3.1, "ε2": 14}, "interband_ε2": {"0.5 eV": 24, "0.75 eV": 14, "1 eV": 14, "1.25 eV": 13, "1.5 eV": 12, "2 eV": 14, "3 eV": 11, "5 eV": 8.5}, "colour_CIELAB": {"L*": 74, "a*": -3, "b*": 2, "C*": 3}, "sunlight_absorbed_by_an_opaque_piece_percent": 45, "daylight_through_a_10_nm_film_percent": 30, "width_of_hyperbolic_range_eV": 0.0, "absorption_of_a_small_sphere_in_water_um2_per_um3": {"400 to 700 nm": 19, "700 to 1350 nm": 7.6}, "mean_interband_ε2_from_800_to_2500_nm": 14}, "structure": {"cell": {"a": 4.384, "c": 13.756}, "sites": [["Rh", "8g", 0, 0.5, 0.122], ["In", "2a", 0, 0, 0], ["In", "4e", 0, 0, 0.2487], ["Sn", "2b", 0, 0, 0.5]], "relaxed_in": "r²SCAN", "starting_structure": "a calculated one from the Alexandria database"}, "ground_state": {"method": "r²SCAN", "program": "dft", "energy_above_hull_meV_per_atom": 30, "magnetic_order": "none"}, "notes_on_the_results": {"notes": ["The free electrons' plasma energy is 5.59 eV (4.8 across c and 7.0 along c). The plasmon is given for light polarised along c, where the crystal conducts best. That polarisation's ε₁ first rises through zero at 2.03 eV, but with an ε₂ of 9.9 that is too damped to count as a plasmon. The lowest zero that is sharp, or has little loss, is the plasmon at 15.98 eV.", "Up to 8 eV, the mean ε₂ of the transitions between bands has local peaks of 15 at 2.2 eV and 12 at 6.2 eV. For light polarised along c, the ε₂ of the transitions between bands is already over 1 at 0.3 eV, the lowest energy that is looked at, so no onset is given. A clear window, in which it stays under 1 just above the plasmon, is looked for only where the plasmon lies under 5 eV.", "At 633 nm, by axis, ε is 5.3 + 16i across c and −1.4 + 9.0i along c.", "Between 0.5 and 5 eV, a small sphere of it in water absorbs with its most prominent peak at 4.04 eV, where its cross-section for each volume is 37 μm² per μm³ and ε is 1.5 + 7.3i for the polarisation that absorbs most. The sphere's plasmon needs ε₁ near −3.5 and a small ε₂.", "From 1.31 eV to 2.02 eV, ε₁ is negative for one polarisation and positive for another, and that is the widest of several such stretches. But to count as hyperbolic it has to be larger in size than ε₂ in both, and no such range is 0.05 eV wide. Within that stretch it comes nearest at 1.80 eV, where ε is 6.2 + 15i across c and −5.8 + 8.6i along c."]}, "run_times": {"this_property": ["r²SCAN single point with independent-particle optics (8 atoms, 512 k-points, 122 bands, k·p interpolation between the k-points): 82 s on 4 vCPUs (AMD EPYC)."]}}